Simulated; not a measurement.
{"formula": "YPt3Si", "space_group": "I4mm", "property": "relaxed structure and formation energy", "method": {"name": "r²SCAN", "program": "our DFT code", "known_error": "On alloys and other crystals with few anions or none in our tests, it missed measured formation enthalpies by 0.05 eV per atom and volumes by 1.5% on average. Its competing phases and elements may have used one too. Put on one zero, their energies agreed within 0.13 meV per atom in nine of ten, but about one magnetic run in fifty ended in another state."}, "notes": ["A learned potential took the relaxation's first steps, and DFT finished it. No distortion of lower symmetry was looked for, except any that an order of spins or orbitals brings, so the crystal may be unstable against one.", "The values with spin–orbit coupling rest on a further run, with no atom moved. All the others leave it out. In our tests on six compounds, our DFT code and VASP differed by 0.01 eV per atom on average in the coupling's effect on the formation energy.", "The hull is built from a list of measured and predicted phases of these elements, in the same method. Most of those were relaxed by a learned potential and then loosely by DFT, which in a few left the potential's cell as it was.", "In our tests the cohesive energies of 22 transition metals missed by 0.4 eV per atom on average, and a compound carries its elements' errors in proportion.", "The states at the Fermi level are averaged over about 0.1 eV.", "A label such as Pt1 counts that element's sites, in the structure's order.", "The formation energy is relative to hcp Y (ferromagnetic in r²SCAN, unlike the real metal; the moments lower that metal by about 40 meV per Y atom), fcc Pt and diamond Si."], "structure": {"cell": {"a": 4.004, "c": 10.972}, "sites": [["Y", "2a", 0, 0, 0], ["Pt", "2a", 0, 0, 0.4185], ["Pt", "4b", 0, 0.5, 0.2426], ["Si", "2a", 0, 0, 0.6248]], "relaxed_in": "r²SCAN", "before_relaxation": {"source": "a calculated one from the Alexandria database", "space_group": "I4mm", "cell": {"a": 4.031, "c": 11.032}, "sites": [["Y", "2a", 0, 0, 0], ["Pt", "2a", 0, 0, 0.417], ["Pt", "4b", 0, 0.5, 0.2416], ["Si", "2a", 0, 0, 0.6235]]}}, "values": {"formation_energy_eV_per_atom": -1.169, "energy_above_hull_meV_per_atom": 0, "cohesive_energy_eV_per_atom": 6.33, "band_gap_eV": 0.0, "states_at_fermi_level_per_eV_per_atom": 0.44, "unenhanced_sommerfeld_coefficient_mJ_per_K2_per_mol_of_atoms": 1.03, "density_g_per_cm3": 13.26, "volume_Å3_per_atom": 17.59, "magnetic_order": "none", "formation_energy_with_spin_orbit_eV_per_atom": -1.14, "band_gap_with_spin_orbit_eV": 0.0, "states_at_fermi_level_with_spin_orbit_per_eV_per_atom": 0.47, "dimensions_of_bonding": 3, "is_polar": true, "nearest_neighbours_Å": {"Pt–Si": 2.26, "Y–Pt": 2.97}, "neighbours": {"Y": "12 Pt (4 at 2.97, 4 at 3.33 and 4 at 3.46 Å) and 4 Si at 3.14 Å", "Pt1": "1 Si at 2.26 Å, 4 Pt at 2.78 Å and 4 Y at 2.97 Å", "Pt2": "2 Si at 2.38 Å (114° apart), 6 Pt (2 at 2.78 and 4 at 2.83 Å) and 4 Y (2 at 3.33 and 2 at 3.46 Å)", "Si": "5 Pt (1 at 2.26 and 4 at 2.38 Å) and 4 Y at 3.14 Å"}, "lowest_mixture_of_other_formulas": [{"formula": "Y2Pt6Si", "space_group": "R-3m", "share_of_atoms": 0.514, "formation_energy_eV_per_atom": -1.175, "structure_is_by_analogy": true}, {"formula": "Y2Pt7Si4", "space_group": "Pnma", "share_of_atoms": 0.371, "formation_energy_eV_per_atom": -1.094, "structure_is_by_analogy": true}, {"formula": "YPt2Si", "space_group": "Pnma", "share_of_atoms": 0.114, "formation_energy_eV_per_atom": -1.244, "structure_is_from": "the Materials Project"}], "energy_above_that_mixture_meV_per_atom": -17}, "notes_on_the_results": {"notes": ["Another structure of this formula, one built by analogy with a form of SmPt₃Si, in space group P4mm, lies 6 meV per atom above the crystal.", "No lower state came from starting with parallel spins."]}, "run_times": {"relaxation_and_ground_state": ["The learned potential PET-MAD, first guess at the structure, which DFT may not use (5 atoms): 14 s on 4 vCPUs (Intel Xeon).", "Our DFT code, r²SCAN single point, 5 runs (5 atoms): from 5 s (400 k-points, light settings) to 10 s (128 k-points, spin-polarised) on 4 vCPUs (AMD EPYC), summing to 37 s.", "Our DFT code, r²SCAN relaxation, 2 runs (5 atoms): 13 s (512 k-points, 6 steps) and 13 s (972 k-points, 4 steps) on 4 vCPUs (AMD EPYC).", "Our DFT code, r²SCAN single point with band energies (5 atoms, 512 k-points, bands at 210 k-points): 20 s on 4 vCPUs (AMD EPYC).", "Our DFT code, r²SCAN single point with density of states (5 atoms, 243 k-points, 1,944-point k-mesh for the density of states): 11 s on 4 vCPUs (AMD EPYC).", "Our DFT code, r²SCAN+SOC single point with density of states (5 atoms, 243 k-points, 1,944-point k-mesh for the density of states): 17 s on 16 vCPUs (AMD EPYC).", "Together these used 12 vCPU-minutes."]}}